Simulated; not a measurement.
{"formula": "SrLaPd4In2", "space_group": "P-6m2", "property": "orbital make-up of the electronic states", "method": {"name": "r²SCAN, with Löwdin's projections of the states", "program": "our DFT code", "known_error": "In our tests on 61 crystals, our DFT code and VASP agreed within 0.05 eV on a centre and 1 point on a share nine times in ten, but another choice of orbitals often changes a share by 10 to 60% of itself, and typically moves a centre by 0.1 eV, or by 0.3 for an early metal's d and 0.7 for a metal's p."}, "notes": ["Our DFT code projects the states on free atoms' orbitals, made orthogonal by Löwdin's method, and our own script averages over energy, so counts and shares are approximate.", "A shell's centre is the mean energy of the middle 80% of its filled states, over all its element's atoms, and its marks are the means around their 10% and 90% points. Its count includes its share of the bonds, so a formally empty shell has one too.", "Energies are from the Fermi level, and states are counted down to −12 eV, or −17 for La 5d, In 5s and In 5p. A shell may have gaps between its marks, so its centre is a mean and needn't be a level. Weight in a distant band can pull a mark far out, and the centre too.", "Densities of states are of both spins, and are converged to about 5%, except beside narrow peaks and in dips. Those at the Fermi level are averaged over about 0.1 eV, so beside a steep edge they take in its tail.", "The rest of the states lies in shells that aren't named, such as most elements' outer s, or in no orbital, as between the atoms. Most metals' empty p shells aren't projected on, so their neighbours' counts and shares take in part of that weight.", "The empty d shell of Sr is projected on for the shares, and not for the counts.", "The d shells of Sr and La are wide enough to take in part of the neighbours' states, so their weight in the filled states and at the Fermi level can be too high.", "The f shell of La is empty in the free atom, so its count is mixed in from other states, and its weight in the filled states and at the Fermi level depends much on the projection.", "These states are calculated without spin–orbit coupling, which would split In 5p."], "structure": {"cell": {"a": 4.639, "c": 9.778}, "sites": [["Sr", "1a", 0, 0, 0], ["La", "1d", "1/3", "2/3", 0.5], ["Pd", "2g", 0, 0, 0.3288], ["Pd", "2h", "1/3", "2/3", 0.1974], ["In", "2i", "2/3", "1/3", 0.2536]], "relaxed_in": "r²SCAN", "starting_structure": "a calculated one from the Open Quantum Materials Database"}, "values": {"filled_shells": {"La 5d": {"electrons_per_atom": 2.0, "centre_eV": -2.51, "lower_mark_eV": -5.5, "upper_mark_eV": -0.3}, "La 4f": {"electrons_per_atom": 0.2, "centre_eV": -2.42, "lower_mark_eV": -4.0, "upper_mark_eV": -0.4}, "Pd 4d": {"electrons_per_atom": 9.4, "centre_eV": -2.99, "lower_mark_eV": -4.1, "upper_mark_eV": -2.0}, "In 5s": {"electrons_per_atom": 1.3, "centre_eV": -5.9, "lower_mark_eV": -7.2, "upper_mark_eV": -1.5}, "In 5p": {"electrons_per_atom": 2.1, "centre_eV": -2.56, "lower_mark_eV": -4.5, "upper_mark_eV": -0.3}}, "states_at_the_fermi_level_per_eV_per_atom": 0.46, "mean_states_per_eV_per_atom_in_ranges_from_the_fermi_level": {"−1.5 to 0 eV": 0.42, "−0.3 to 0 eV": 0.47, "0 to 0.3 eV": 0.47, "0 to 1.5 eV": 0.59}, "shares_at_the_fermi_level_percent": {"In 5p": 32, "Pd 4d": 19, "La 5d": 18, "Sr 4d": 10, "In 5s": 3, "La 4f": 2, "the rest": 16}, "states_at_the_fermi_level_per_eV_per_atom_of_its_element": {"Sr 4d": 0.37, "La 5d": 0.68, "La 4f": 0.062, "Pd 4d": 0.17, "In 5s": 0.053, "In 5p": 0.59}}, "ground_state": {"method": "r²SCAN", "program": "our DFT code", "energy_above_hull_meV_per_atom": 14, "magnetic_order": "none"}, "notes_on_the_results": {"notes": ["Within 1.5 eV of the Fermi level the density of states, per eV and atom and averaged over about 0.1 eV, is highest (0.74) at +1.20 eV. Within 1.5 eV of the Fermi level it is lowest (0.32) at −0.90 eV."]}, "run_times": {"this_property": ["Our DFT code, r²SCAN single point with density of states, 2 runs (8 atoms, 324 k-points, 1,792-point k-mesh for the density of states): 89 to 91 s each on 4 vCPUs (AMD EPYC).", "Of these, the runs added for the analysis of the shells (methods run: r²SCAN) used 5.9 vCPU-minutes.", "Of these, the runs added for the analysis of the Fermi level (methods run: r²SCAN) used 6.1 vCPU-minutes.", "A calculation may also rest on runs that weren't added for it."]}}